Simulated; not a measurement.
{"formula": "LiSrPdF6", "space_group": "C2", "property": "magnetic ground state among collinear orders", "method": {"name": "r²SCAN", "program": "dft", "known_error": "On insulators without a U in our tests, it told rightly whether a magnet has a net moment or is an antiferromagnet in 124 of 135, missed measured ordered moments by 0.4 μB on average, and gave an order to 9 of 22 that really have none. Its competing phases and elements may have used any of our builds. Put on one zero, their energies agreed within 0.13 meV per atom in nine of ten, but about one magnetic run in fifty ended in another state."}, "notes": ["The moments are spins alone, and a site's is that within a sphere whose radius is about 0.4 of its atom's shortest bond.", "A label such as F1 counts that element's sites, in the structure's order."], "caution": "Some of these results are doubtful; see the notes after them.", "values": {"magnetic_order": "ferromagnetic", "kind_of_order_is_decided_in_this_method": false, "net_moment_μB_per_formula_unit": 1.0, "magnetisation_T": 0.092, "site_moments_μB": {"Pd": 0.61, "F1": 0.08, "F2": 0.08}, "list_of_orders_from_another_structure_or_filling": [{"order": "spins opposed in none of the Pd–Pd pairs at 5.14 Å, all at 5.28 Å and none at 5.34 Å", "energy_meV_per_magnetic_atom": -0.1}, {"order": "parallel spins", "energy_meV_per_magnetic_atom": 0}, {"order": "spins opposed in all of the Pd–Pd pairs at 5.14 Å, none at 5.28 Å and half at 5.34 Å", "energy_meV_per_magnetic_atom": 0.1}, {"order": "spins opposed in none of the Pd–Pd pairs at 5.14 Å, all at 5.28 Å and all at 5.34 Å", "energy_meV_per_magnetic_atom": 0.2}]}, "structure": {"cell": {"a": 5.14, "b": 9.368, "c": 5.284, "beta": 91.48}, "sites": [["Li", "2a", 0, 0, 0], ["Sr", "2b", 0, 0.65, 0.5], ["Pd", "2a", 0, 0.3226, 0], ["F", "4c", 0.1398, 0.1538, 0.7849], ["F", "4c", 0.1855, 0.4742, 0.783], ["F", "4c", 0.1871, 0.8313, 0.7917]], "relaxed_in": "r²SCAN", "starting_structure": "a calculated one from the Alexandria database"}, "ground_state": {"method": "r²SCAN", "program": "dft", "energy_above_hull_meV_per_atom": 40}, "notes_on_the_results": {"notes": ["By their coarse meshes of k-points, the list's energies can be several meV off.", "The runs in the list of orders had another structure, spin state or filling of the orbitals than the ground state, so their energies don't measure the coupling of its spins.", "The lowest orders that were compared lie within 1 meV per magnetic atom of each other, so in this method the crystal would order only below about 10 K, if at all, unless other pairs of spins couple more strongly.", "The crystal's relaxation began in space group P312 with 9 atoms in the primitive cell, and didn't keep that symmetry.", "The magnetic order is undecided, since the lowest states are too close to rank with confidence. One of them has opposed spins and no net moment, and the values are for another.", "No state is clearly lower than this one, of those found from 14 collinear starts. The list's distances and energies, per Pd, are from rougher runs with fewer k-points, on one structure close to the final one. With the two compared states relaxed and with the full k-points, the best other state lies 0.1 meV per Pd lower. That is so slight that parallel spins are shown by convention. In the rougher runs, an opposed order at +0.1 meV per Pd has a gap in r²SCAN that is 0.08 eV wider than parallel spins'. The list leaves out further states, from +0.2 up.", "The starting structure's symmetry leaves electrons in a partly filled degenerate level, so strains that split it were tried too, and led to this state.", "Parallel spins gain 225 meV per Pd on leaving the crystal's symmetry, under which the electrons share a degenerate level's orbitals equally. That comes from filling some of those orbitals rather than others, together with the distortion, and mostly from the filling if the atoms hardly move.", "Without a U, the gap in r²SCAN of a compound with moments on an open d shell can be several times too narrow."]}}